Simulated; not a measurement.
{"formula": "CoF2", "space_group": "P4_2/mnm", "property": "band gap", "method": {"name": "HSE06, without phonons or spin–orbit coupling", "program": "dft", "known_error": "In our tests on 44 magnetic insulators of 3d metals, HSE06 missed the measured gap, mostly an edge of absorption, by 0.7 eV on average, and was usually too wide."}, "notes": ["Excitations within a partly filled d shell can absorb light far below this gap.", "The remaining notes are on the crystal's structure and ground state.", "r²SCAN+U can choose the wrong magnetic order, or give one to a crystal that really has none."], "structure": {"cell": {"a": 4.69, "c": 3.189}, "sites": [["Co", "2a", 0, 0, 0], ["F", "4f", 0.3043, 0.3043, 0]], "relaxed_in": "r²SCAN+U (U = 2.3 eV on Co)", "starting_structure": "a calculated one from the Open Quantum Materials Database"}, "values": {"band_gap_eV": 5.02, "gap_type": "indirect, but nearly direct", "valence_top_at": "Z", "conduction_bottom_at": "A", "least_direct_gap_eV": 5.04, "least_direct_gap_at": "R", "sizes_of_the_largest_moments_within_atomic_spheres_μB": {"Co": 2.65}}, "measured": ["Measured: ordered moment 2.57 μB (for Co, at a low temperature).", "Measured: ordered moment 2.57 μB (rutile, powder, for Co, neutron diffraction)."], "ground_state": {"method": "r²SCAN+U", "program": "dft", "energy_above_hull_meV_per_atom": 0, "band_gap_eV": 3.83, "magnetic_order": "antiferromagnetic"}, "notes_on_the_results": {"notes": ["The remaining notes are on the crystal's structure and ground state.", "The crystal's relaxation began in space group Pnnm with 6 atoms in the primitive cell, and ended within 0.03 Å of the higher symmetry of space group P4_2/mnm."]}, "run_times": {"this_property": ["HSE06 single point with band energies (6 atoms, 64 k-points, bands at 1 k-point, spin-polarised): 6 s on 16 vCPUs (AMD EPYC)."]}}